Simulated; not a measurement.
{"material": "amorphous Si₀.₈Sn₀.₂O₁.₂₂N₀.₅₂ on GaN", "family": "amorphous insulators on GaN and silicon carbide", "design": {"channel": "GaN", "host": "Si", "guest": "Sn", "share": 0.2, "nitrogen": 0.3}, "what": "one periodic stack of amorphous Si₀.₈Sn₀.₂O₁.₂₂N₀.₅₂ and GaN(0001), with two interfaces", "formula": "Ga120Sn9H18N146O60Si36", "method": "Quenched from the melt with the learned potential PET-MAD, and partly relaxed in r²SCAN with the channel's inner planes held. The barriers use this stack's line-up, HSE06 edges for the channel, and dielectric-dependent PBE0 edges for the vibrating glass. The channel is two mirrored halves, whose backs are capped with hydrogen and face each other across a gap.", "check_against_measurements": {"summary": "Barriers for holes were compared with 18 photoemission values from three groups, mostly of simple oxides on GaN. A change of insulator within one group's values was 0.63 eV off, against 1.03 eV for predicting no change, but among the metal oxides alone it was hardly better than predicting no change. Barriers for electrons failed the same check (1.6 eV off, no better than no change), and oxynitrides, the interface's own dipole and the other properties are unchecked.", "properties": {"barrier for holes": {"bar": "missed, with an error in a change of 0.63 eV, where 0.5 was allowed and predicting no change gives 1.03", "least_change_taken_as_resolved": "0.65 eV"}}, "failed": {"barrier for electrons": "an error in a change of 1.63 eV, against a bar of 0.50 and 1.60 for predicting no change"}}, "known_limit": "Against 12 measured cases on GaN and SiC, ten of this method's conduction edges were within about 0.8 eV, as often high as low. MgO's was about 3 eV too low, and that of an oxide of Al and Ti 1.5 eV too high. So a change in the barrier for electrons between insulators was no better than predicting none.", "caveats": ["By our own rule, a cell is partly crystallised if its cations' strongest Bragg peak is over half a perfect crystal's. Glassy ones have 0.15 to 0.4 of it, and some lie between.", "The hybrid's gaps of these glasses can miss those of real films by about 2 eV either way. Silica's is 9.9 eV against a measured 8.9 (Afanas'ev and Stesmans, 2000), and MgO's barriers on GaN are 2.3 eV for holes and 0.1 for electrons, against a measured 1.2 and 2.8 (Supardan and colleagues, 2019)."], "against_photoemission": "This very pair wasn't compared. In the check's SiO₂ on GaN, the barrier for holes is within 0.1 eV of the median of 2 series of measurements (whose values span 1.2 eV). Nitrogen moves the valence edge, and this design may miss by another amount.", "quench_ps": 13.8, "partly_crystallised": false, "strongest_bragg_peak_of_the_cations": 0.218, "barriers_ev": {"electrons": 1.398, "holes": 0.463}, "r2scan_gap_at_one_k_point_ev": 0.771, "largest_force_left_ev_angstrom": 0.135, "structure_from_learned_potential": {"lattice_angstrom": [[9.567, 5.524, 0.0], [-9.567, 5.524, 0.0], [0.0, 0.0, 47.956]], "sites_fractional": [["Ga", 0.0019, 0.4993, 0.5847], ["Ga", 0.1677, 0.827, 0.5874], ["Ga", 0.9977, 0.9994, 0.5863], ["Ga", 0.1684, 0.3358, 0.5849], ["Ga", 0.3396, 0.6664, 0.5859], ["Ga", 0.3239, 0.1606, 0.5851], ["Ga", 0.4984, 0.4988, 0.584], ["Ga", 0.6701, 0.8346, 0.5847], ["Ga", 0.4988, 0.008, 0.5837], ["Ga", 0.6699, 0.3399, 0.5804], ["Ga", 0.8357, 0.6678, 0.5839], ["Ga", 0.8328, 0.1665, 0.5854], ["N", 0.1724, 0.665, 0.5716], ["N", 0.3293, 0.9956, 0.5719], ["N", 0.1617, 0.165, 0.5718], ["N", 0.3347, 0.5009, 0.5706], ["N", 0.504, 0.8409, 0.5733], ["N", 0.4929, 0.3284, 0.5711], ["N", 0.6685, 0.669, 0.5708], ["N", 0.8322, 0.0002, 0.5714], ["N", 0.6658, 0.1675, 0.5704], ["N", 0.8404, 0.5054, 0.5697], ["N", 0.0057, 0.8364, 0.5727], ["N", 0.9993, 0.3314, 0.5718], ["Ga", 0.1678, 0.6668, 0.5314], ["Ga", 0.332, 0.9989, 0.5311], ["Ga", 0.1655, 0.1662, 0.5313], ["Ga", 0.3332, 0.5002, 0.5307], ["Ga", 0.5005, 0.8342, 0.5314], ["Ga", 0.4979, 0.3324, 0.5306], ["Ga", 0.6671, 0.667, 0.5306], ["Ga", 0.8334, 0.0002, 0.531], ["Ga", 0.6668, 0.166, 0.5302], ["Ga", 0.8355, 0.5017, 0.5299], ["Ga", 0.0018, 0.8344, 0.5317], ["Ga", 1.0, 0.3332, 0.5312], ["N", 0.0, 0.5, 0.5176], ["N", 0.1667, 0.8333, 0.5176], ["N", 0.0, 0.0, 0.5176], ["N", 0.1667, 0.3333, 0.5176], ["N", 0.3333, 0.6667, 0.5176], ["N", 0.3333, 0.1667, 0.5176], ["N", 0.5, 0.5, 0.5176], ["N", 0.6667, 0.8333, 0.5176], ["N", 0.5, 0.0, 0.5176], ["N", 0.6667, 0.3333, 0.5176], ["N", 0.8333, 0.6667, 0.5176], ["N", 0.8333, 0.1667, 0.5176], ["Ga", 0.0, 0.5, 0.4768], ["Ga", 0.1667, 0.8333, 0.4768], ["Ga", 0.0, 0.0, 0.4768], ["Ga", 0.1667, 0.3333, 0.4768], ["Ga", 0.3333, 0.6667, 0.4768], ["Ga", 0.3333, 0.1667, 0.4768], ["Ga", 0.5, 0.5, 0.4768], ["Ga", 0.6667, 0.8333, 0.4768], ["Ga", 0.5, 0.0, 0.4768], ["Ga", 0.6667, 0.3333, 0.4768], ["Ga", 0.8333, 0.6667, 0.4768], ["Ga", 0.8333, 0.1667, 0.4768], ["N", 0.1667, 0.6667, 0.4634], ["N", 0.3333, 1.0, 0.4634], ["N", 0.1667, 0.1667, 0.4634], ["N", 0.3333, 0.5, 0.4634], ["N", 0.5, 0.8333, 0.4634], ["N", 0.5, 0.3333, 0.4634], ["N", 0.6667, 0.6667, 0.4634], ["N", 0.8333, 1.0, 0.4634], ["N", 0.6667, 0.1667, 0.4634], ["N", 0.8333, 0.5, 0.4634], ["N", 0.0, 0.8333, 0.4634], ["N", 1.0, 0.3333, 0.4634], ["Ga", 0.1667, 0.6667, 0.4226], ["Ga", 0.3333, 1.0, 0.4226], ["Ga", 0.1667, 0.1667, 0.4226], ["Ga", 0.3333, 0.5, 0.4226], ["Ga", 0.5, 0.8333, 0.4226], ["Ga", 0.5, 0.3333, 0.4226], ["Ga", 0.6667, 0.6667, 0.4226], ["Ga", 0.8333, 1.0, 0.4226], ["Ga", 0.6667, 0.1667, 0.4226], ["Ga", 0.8333, 0.5, 0.4226], ["Ga", 0.0, 0.8333, 0.4226], ["Ga", 1.0, 0.3333, 0.4226], ["N", 0.0, 0.5, 0.4093], ["N", 0.1667, 0.8333, 0.4093], ["N", 0.0, 0.0, 0.4093], ["N", 0.1667, 0.3333, 0.4093], ["N", 0.3333, 0.6667, 0.4093], ["N", 0.3333, 0.1667, 0.4093], ["N", 0.5, 0.5, 0.4093], ["N", 0.6667, 0.8333, 0.4093], ["N", 0.5, 0.0, 0.4093], ["N", 0.6667, 0.3333, 0.4093], ["N", 0.8333, 0.6667, 0.4093], ["N", 0.8333, 0.1667, 0.4093], ["Ga", 0.0, 0.5, 0.3684], ["Ga", 0.1667, 0.8333, 0.3684], ["Ga", 0.0, 0.0, 0.3684], ["Ga", 0.1667, 0.3333, 0.3684], ["Ga", 0.3333, 0.6667, 0.3684], ["Ga", 0.3333, 0.1667, 0.3684], ["Ga", 0.5, 0.5, 0.3684], ["Ga", 0.6667, 0.8333, 0.3684], ["Ga", 0.5, 0.0, 0.3684], ["Ga", 0.6667, 0.3333, 0.3684], ["Ga", 0.8333, 0.6667, 0.3684], ["Ga", 0.8333, 0.1667, 0.3684], ["N", 0.1667, 0.6667, 0.3551], ["N", 0.3333, 1.0, 0.3551], ["N", 0.1667, 0.1667, 0.3551], ["N", 0.3333, 0.5, 0.3551], ["N", 0.5, 0.8333, 0.3551], ["N", 0.5, 0.3333, 0.3551], ["N", 0.6667, 0.6667, 0.3551], ["N", 0.8333, 1.0, 0.3551], ["N", 0.6667, 0.1667, 0.3551], ["N", 0.8333, 0.5, 0.3551], ["N", 0.0, 0.8333, 0.3551], ["N", 1.0, 0.3333, 0.3551], ["H", 0.3333, 1.0, 0.3338], ["H", 0.1667, 0.1667, 0.3338], ["H", 0.3333, 0.5, 0.3338], ["H", 0.5, 0.8333, 0.3338], ["H", 0.6667, 0.6667, 0.3338], ["H", 0.6667, 0.1667, 0.3338], ["H", 0.8333, 0.5, 0.3338], ["H", 0.0, 0.8333, 0.3338], ["H", 1.0, 0.3333, 0.3338], ["Ga", 0.0162, 0.5057, 0.0001], ["Ga", 0.1673, 0.8391, 0.003], ["Ga", 0.9757, 0.9887, 0.9961], ["Ga", 0.161, 0.3401, 0.9995], ["Ga", 0.32, 0.6522, 0.0002], ["Ga", 0.3325, 0.1639, 0.0012], ["Ga", 0.496, 0.49, 0.0016], ["Ga", 0.675, 0.8227, 0.0013], ["Ga", 0.5026, 0.9928, 0.9977], ["Ga", 0.6715, 0.3356, 0.9975], ["Ga", 0.8332, 0.681, 0.9995], ["Ga", 0.8424, 0.161, 0.0003], ["N", 0.1694, 0.6745, 0.0152], ["N", 0.3421, 0.0032, 0.0138], ["N", 0.1604, 0.1643, 0.0089], ["N", 0.3331, 0.494, 0.0143], ["N", 0.4988, 0.8218, 0.0101], ["N", 0.5016, 0.3269, 0.0133], ["N", 0.6578, 0.6508, 0.0156], ["N", 0.8255, 0.9952, 0.016], ["N", 0.6717, 0.1647, 0.01], ["N", 0.8419, 0.5077, 0.0093], ["N", 0.0017, 0.8392, 0.0142], ["N", 0.9957, 0.3324, 0.0145], ["Ga", 0.167, 0.6678, 0.0553], ["Ga", 0.3353, 0.0007, 0.0545], ["Ga", 0.1647, 0.1655, 0.0528], ["Ga", 0.3338, 0.4994, 0.0548], ["Ga", 0.5001, 0.8319, 0.0531], ["Ga", 0.5008, 0.3327, 0.0542], ["Ga", 0.6656, 0.6646, 0.0553], ["Ga", 0.8332, 0.9997, 0.0553], ["Ga", 0.6675, 0.1662, 0.0528], ["Ga", 0.8347, 0.5017, 0.0528], ["Ga", 0.9998, 0.8345, 0.0543], ["Ga", 0.9992, 0.3329, 0.0549], ["N", 0.0, 0.5, 0.0675], ["N", 0.1667, 0.8333, 0.0675], ["N", 0.0, 0.0, 0.0675], ["N", 0.1667, 0.3333, 0.0675], ["N", 0.3333, 0.6667, 0.0675], ["N", 0.3333, 0.1667, 0.0675], ["N", 0.5, 0.5, 0.0675], ["N", 0.6667, 0.8333, 0.0675], ["N", 0.5, 0.0, 0.0675], ["N", 0.6667, 0.3333, 0.0675], ["N", 0.8333, 0.6667, 0.0675], ["N", 0.8333, 0.1667, 0.0675], ["Ga", 0.0, 0.5, 0.1083], ["Ga", 0.1667, 0.8333, 0.1083], ["Ga", 0.0, 0.0, 0.1083], ["Ga", 0.1667, 0.3333, 0.1083], ["Ga", 0.3333, 0.6667, 0.1083], ["Ga", 0.3333, 0.1667, 0.1083], ["Ga", 0.5, 0.5, 0.1083], ["Ga", 0.6667, 0.8333, 0.1083], ["Ga", 0.5, 0.0, 0.1083], ["Ga", 0.6667, 0.3333, 0.1083], ["Ga", 0.8333, 0.6667, 0.1083], ["Ga", 0.8333, 0.1667, 0.1083], ["N", 0.1667, 0.6667, 0.1217], ["N", 0.3333, 1.0, 0.1217], ["N", 0.1667, 0.1667, 0.1217], ["N", 0.3333, 0.5, 0.1217], ["N", 0.5, 0.8333, 0.1217], ["N", 0.5, 0.3333, 0.1217], ["N", 0.6667, 0.6667, 0.1217], ["N", 0.8333, 1.0, 0.1217], ["N", 0.6667, 0.1667, 0.1217], ["N", 0.8333, 0.5, 0.1217], ["N", 0.0, 0.8333, 0.1217], ["N", 1.0, 0.3333, 0.1217], ["Ga", 0.1667, 0.6667, 0.1625], ["Ga", 0.3333, 1.0, 0.1625], ["Ga", 0.1667, 0.1667, 0.1625], ["Ga", 0.3333, 0.5, 0.1625], ["Ga", 0.5, 0.8333, 0.1625], ["Ga", 0.5, 0.3333, 0.1625], ["Ga", 0.6667, 0.6667, 0.1625], ["Ga", 0.8333, 1.0, 0.1625], ["Ga", 0.6667, 0.1667, 0.1625], ["Ga", 0.8333, 0.5, 0.1625], ["Ga", 0.0, 0.8333, 0.1625], ["Ga", 1.0, 0.3333, 0.1625], ["N", 0.0, 0.5, 0.1758], ["N", 0.1667, 0.8333, 0.1758], ["N", 0.0, 0.0, 0.1758], ["N", 0.1667, 0.3333, 0.1758], ["N", 0.3333, 0.6667, 0.1758], ["N", 0.3333, 0.1667, 0.1758], ["N", 0.5, 0.5, 0.1758], ["N", 0.6667, 0.8333, 0.1758], ["N", 0.5, 0.0, 0.1758], ["N", 0.6667, 0.3333, 0.1758], ["N", 0.8333, 0.6667, 0.1758], ["N", 0.8333, 0.1667, 0.1758], ["Ga", 0.0, 0.5, 0.2166], ["Ga", 0.1667, 0.8333, 0.2166], ["Ga", 0.0, 0.0, 0.2166], ["Ga", 0.1667, 0.3333, 0.2166], ["Ga", 0.3333, 0.6667, 0.2166], ["Ga", 0.3333, 0.1667, 0.2166], ["Ga", 0.5, 0.5, 0.2166], ["Ga", 0.6667, 0.8333, 0.2166], ["Ga", 0.5, 0.0, 0.2166], ["Ga", 0.6667, 0.3333, 0.2166], ["Ga", 0.8333, 0.6667, 0.2166], ["Ga", 0.8333, 0.1667, 0.2166], ["N", 0.1667, 0.6667, 0.23], ["N", 0.3333, 1.0, 0.23], ["N", 0.1667, 0.1667, 0.23], ["N", 0.3333, 0.5, 0.23], ["N", 0.5, 0.8333, 0.23], ["N", 0.5, 0.3333, 0.23], ["N", 0.6667, 0.6667, 0.23], ["N", 0.8333, 1.0, 0.23], ["N", 0.6667, 0.1667, 0.23], ["N", 0.8333, 0.5, 0.23], ["N", 0.0, 0.8333, 0.23], ["N", 1.0, 0.3333, 0.23], ["H", 0.3333, 1.0, 0.2512], ["H", 0.1667, 0.1667, 0.2512], ["H", 0.3333, 0.5, 0.2512], ["H", 0.5, 0.8333, 0.2512], ["H", 0.6667, 0.6667, 0.2512], ["H", 0.6667, 0.1667, 0.2512], ["H", 0.8333, 0.5, 0.2512], ["H", 0.0, 0.8333, 0.2512], ["H", 1.0, 0.3333, 0.2512], ["O", 0.3061, 0.3179, 0.7368], ["O", 0.8838, 0.3128, 0.8675], ["O", 0.6402, 0.1268, 0.8581], ["Si", 0.2953, 0.9679, 0.7629], ["O", 0.3863, 0.5791, 0.9228], ["Si", 0.495, 0.2897, 0.9412], ["N", 0.0706, 0.0535, 0.8359], ["O", 0.2342, 0.8047, 0.7534], ["Sn", 0.1717, 0.7604, 0.8046], ["O", 0.405, 0.3903, 0.8559], ["Si", 0.8679, 0.0252, 0.784], ["O", 0.1811, 0.8749, 0.9654], ["N", 0.1374, 0.3294, 0.8586], ["O", 0.4838, 0.8687, 0.8459], ["O", 0.9251, 0.595, 0.8548], ["O", 0.3267, 0.599, 0.8536], ["O", 0.4014, 0.6664, 0.622], ["Sn", 0.934, 0.1827, 0.847], ["N", 0.7026, 0.2026, 0.6676], ["Si", 0.1032, 0.6458, 0.6428], ["Sn", 0.1679, 0.4209, 0.654], ["Sn", 0.5341, 0.7796, 0.709], ["Si", 0.9494, 0.3924, 0.896], ["Si", 0.2344, 0.0157, 0.7037], ["O", 0.8835, 0.3358, 0.7388], ["O", 0.6532, 0.657, 0.9279], ["N", 0.0886, 0.8578, 0.88], ["O", 0.0919, 0.3243, 0.7203], ["Si", 0.4108, 0.2562, 0.7409], ["Si", 0.6348, 0.2594, 0.8445], ["O", 0.4759, 0.2927, 0.6527], ["Sn", 0.9345, 0.9131, 0.8776], ["O", 0.988, 0.6531, 0.6629], ["N", 0.3208, 0.076, 0.7353], ["N", 0.36, 0.0588, 0.6781], ["Si", 0.9255, 0.508, 0.8265], ["N", 0.8131, 0.8146, 0.9738], ["O", 0.2727, 0.4182, 0.8089], ["O", 0.4709, 0.4501, 0.9622], ["O", 0.891, 0.0714, 0.8817], ["O", 0.5431, 0.2008, 0.9177], ["Si", 0.5245, 0.6537, 0.6374], ["O", 0.0356, 0.5062, 0.6225], ["N", 0.0293, 0.3241, 0.9161], ["O", 0.8289, 0.3988, 0.9143], ["N", 0.5294, 0.3349, 0.7144], ["O", 0.6346, 0.1156, 0.7266], ["Si", 0.8316, 0.1624, 0.6578], ["Si", 0.8506, 0.661, 0.6549], ["O", 0.9467, 0.9882, 0.623], ["O", 0.1513, 0.108, 0.7012], ["N", 0.6523, 0.3399, 0.9584], ["O", 0.5192, 0.1956, 0.8197], ["O", 0.2817, 0.3698, 0.6835], ["Si", 0.7325, 0.8526, 0.8212], ["O", 0.7998, 0.0779, 0.7597], ["O", 0.3722, 0.9953, 0.8672], ["O", 0.271, 0.0985, 0.6217], ["Si", 0.1134, 0.0409, 0.8005], ["O", 0.8006, 0.8123, 0.8472], ["O", 0.4478, 0.0238, 0.777], ["Si", 0.1955, 0.2691, 0.7109], ["Si", 0.5096, 0.9815, 0.8694], ["N", 0.0362, 0.0871, 0.7773], ["Si", 0.4945, 0.5266, 0.9314], ["N", 0.0981, 0.559, 0.887], ["N", 0.2016, 0.1602, 0.8274], ["O", 0.1924, 0.7497, 0.8457], ["O", 0.7291, 0.1373, 0.9328], ["Si", 0.3833, 0.1204, 0.6448], ["O", 0.4987, 0.0851, 0.6266], ["N", 0.1851, 0.9426, 0.7904], ["O", 0.9456, 0.1374, 0.9685], ["Si", 0.7, 0.274, 0.9314], ["Sn", 0.565, 0.1849, 0.6966], ["Si", 0.0741, 0.7016, 0.8692], ["Si", 0.191, 0.5028, 0.7997], ["O", 0.9869, 0.272, 0.6673], ["N", 0.787, 0.1603, 0.6228], ["O", 0.1852, 0.7869, 0.6242], ["O", 0.3596, 0.1524, 0.9581], ["O", 0.5661, 0.7315, 0.8207], ["N", 0.467, 0.9697, 0.9573], ["Sn", 0.5164, 0.4685, 0.6869], ["Si", 0.7565, 0.8124, 0.941], ["O", 0.3532, 0.7803, 0.7072], ["N", 0.0647, 0.4736, 0.8259], ["N", 0.8944, 0.9176, 0.9201], ["N", 0.3087, 0.6819, 0.8012], ["N", 0.4671, 0.3807, 0.914], ["Sn", 0.9226, 0.1175, 0.9266], ["Si", 0.3224, 0.9826, 0.9502], ["O", 0.1008, 0.5761, 0.7231], ["O", 0.6956, 0.2386, 0.7765], ["O", 0.9691, 0.6166, 0.8002], ["O", 0.2884, 0.9601, 0.9178], ["Si", 0.4377, 0.3103, 0.8811], ["N", 0.7, 0.5176, 0.6658], ["Si", 0.6122, 0.4316, 0.6366], ["O", 0.8545, 0.8037, 0.6656], ["Si", 0.4203, 0.7206, 0.8303], ["O", 0.5354, 0.9405, 0.9006], ["N", 0.1705, 0.5122, 0.9729], ["O", 0.2906, 0.1561, 0.8845], ["Si", 0.2063, 0.7444, 0.7208], ["O", 0.1485, 0.8437, 0.7064], ["O", 0.1952, 0.6045, 0.6637], ["Si", 0.0516, 0.4254, 0.7382], ["Si", 0.7543, 0.1896, 0.7504], ["O", 0.477, 0.2766, 0.7717], ["O", 0.6739, 0.8072, 0.6269], ["O", 0.7706, 0.373, 0.8267], ["Si", 0.2632, 0.3332, 0.838], ["O", 0.2032, 0.341, 0.6219], ["N", 0.5368, 0.519, 0.6223], ["O", 0.7976, 0.0043, 0.666], ["O", 0.5794, 0.3213, 0.8683], ["Si", 0.257, 0.9949, 0.8874], ["Si", 0.6697, 0.208, 0.633], ["Si", 0.5393, 0.1861, 0.787], ["O", 0.8472, 0.6651, 0.6212], ["N", 0.6854, 0.3546, 0.6188], ["Si", 0.1585, 0.4955, 0.8573], ["O", 0.7789, 0.8512, 0.7885], ["Si", 0.8275, 0.905, 0.6454], ["Si", 0.5808, 0.9725, 0.9333], ["N", 0.8073, 0.0401, 0.8178], ["Sn", 0.1876, 0.5026, 0.9318], ["O", 0.1207, 0.4552, 0.7692], ["O", 0.6519, 0.8826, 0.9435], ["N", 0.5071, 0.6426, 0.6733]]}, "structure_after_r2scan": {"lattice_angstrom": [[9.567, 5.524, 0.0], [-9.567, 5.524, 0.0], [0.0, 0.0, 47.956]], "sites_fractional": [["Ga", 0.0012, 0.4989, 0.5852], ["Ga", 0.1665, 0.8262, 0.5877], ["Ga", 0.9963, 0.9991, 0.5868], ["Ga", 0.1674, 0.3348, 0.5853], ["Ga", 0.3382, 0.6654, 0.5859], ["Ga", 0.3227, 0.1596, 0.5857], ["Ga", 0.4975, 0.4978, 0.5844], ["Ga", 0.6693, 0.8336, 0.5849], ["Ga", 0.4981, 0.0058, 0.5831], ["Ga", 0.6686, 0.3392, 0.5812], ["Ga", 0.835, 0.6672, 0.5843], ["Ga", 0.831, 0.1661, 0.5861], ["N", 0.1716, 0.6648, 0.572], ["N", 0.3283, 0.995, 0.5722], ["N", 0.1608, 0.1642, 0.5721], ["N", 0.3338, 0.5, 0.5708], ["N", 0.5032, 0.8389, 0.5732], ["N", 0.4919, 0.3277, 0.5714], ["N", 0.6677, 0.6681, 0.5711], ["N", 0.8311, 0.0001, 0.5718], ["N", 0.6649, 0.1674, 0.5707], ["N", 0.8393, 0.5046, 0.5702], ["N", 0.0046, 0.8359, 0.5731], ["N", 0.998, 0.3309, 0.5722], ["Ga", 0.1675, 0.6666, 0.5315], ["Ga", 0.3317, 0.9989, 0.5312], ["Ga", 0.1654, 0.1663, 0.5315], ["Ga", 0.3331, 0.4999, 0.5308], ["Ga", 0.5004, 0.8337, 0.5313], ["Ga", 0.4977, 0.3323, 0.5309], ["Ga", 0.6671, 0.6669, 0.5308], ["Ga", 0.8334, 0.0003, 0.5313], ["Ga", 0.667, 0.1665, 0.5304], ["Ga", 0.8354, 0.5016, 0.5302], ["Ga", 0.0014, 0.8344, 0.5319], ["Ga", 0.9998, 0.3331, 0.5315], ["N", 0.0, 0.5, 0.5176], ["N", 0.1667, 0.8333, 0.5176], ["N", 0.0, 0.0, 0.5176], ["N", 0.1667, 0.3333, 0.5176], ["N", 0.3333, 0.6667, 0.5176], ["N", 0.3333, 0.1667, 0.5176], ["N", 0.5, 0.5, 0.5176], ["N", 0.6667, 0.8333, 0.5176], ["N", 0.5, 0.0, 0.5176], ["N", 0.6667, 0.3333, 0.5176], ["N", 0.8333, 0.6667, 0.5176], ["N", 0.8333, 0.1667, 0.5176], ["Ga", 0.0, 0.5, 0.4768], ["Ga", 0.1667, 0.8333, 0.4768], ["Ga", 0.0, 0.0, 0.4768], ["Ga", 0.1667, 0.3333, 0.4768], ["Ga", 0.3333, 0.6667, 0.4768], ["Ga", 0.3333, 0.1667, 0.4768], ["Ga", 0.5, 0.5, 0.4768], ["Ga", 0.6667, 0.8333, 0.4768], ["Ga", 0.5, 0.0, 0.4768], ["Ga", 0.6667, 0.3333, 0.4768], ["Ga", 0.8333, 0.6667, 0.4768], ["Ga", 0.8333, 0.1667, 0.4768], ["N", 0.1667, 0.6667, 0.4634], ["N", 0.3333, 1.0, 0.4634], ["N", 0.1667, 0.1667, 0.4634], ["N", 0.3333, 0.5, 0.4634], ["N", 0.5, 0.8333, 0.4634], ["N", 0.5, 0.3333, 0.4634], ["N", 0.6667, 0.6667, 0.4634], ["N", 0.8333, 1.0, 0.4634], ["N", 0.6667, 0.1667, 0.4634], ["N", 0.8333, 0.5, 0.4634], ["N", 0.0, 0.8333, 0.4634], ["N", 1.0, 0.3333, 0.4634], ["Ga", 0.1667, 0.6667, 0.4226], ["Ga", 0.3333, 1.0, 0.4226], ["Ga", 0.1667, 0.1667, 0.4226], ["Ga", 0.3333, 0.5, 0.4226], ["Ga", 0.5, 0.8333, 0.4226], ["Ga", 0.5, 0.3333, 0.4226], ["Ga", 0.6667, 0.6667, 0.4226], ["Ga", 0.8333, 1.0, 0.4226], ["Ga", 0.6667, 0.1667, 0.4226], ["Ga", 0.8333, 0.5, 0.4226], ["Ga", 0.0, 0.8333, 0.4226], ["Ga", 1.0, 0.3333, 0.4226], ["N", 0.0, 0.5, 0.4093], ["N", 0.1667, 0.8333, 0.4093], ["N", 0.0, 0.0, 0.4093], ["N", 0.1667, 0.3333, 0.4093], ["N", 0.3333, 0.6667, 0.4093], ["N", 0.3333, 0.1667, 0.4093], ["N", 0.5, 0.5, 0.4093], ["N", 0.6667, 0.8333, 0.4093], ["N", 0.5, 0.0, 0.4093], ["N", 0.6667, 0.3333, 0.4093], ["N", 0.8333, 0.6667, 0.4093], ["N", 0.8333, 0.1667, 0.4093], ["Ga", 0.0, 0.5, 0.3684], ["Ga", 0.1667, 0.8333, 0.3684], ["Ga", 0.0, 0.0, 0.3684], ["Ga", 0.1667, 0.3333, 0.3684], ["Ga", 0.3333, 0.6667, 0.3684], ["Ga", 0.3333, 0.1667, 0.3684], ["Ga", 0.5, 0.5, 0.3684], ["Ga", 0.6667, 0.8333, 0.3684], ["Ga", 0.5, 0.0, 0.3684], ["Ga", 0.6667, 0.3333, 0.3684], ["Ga", 0.8333, 0.6667, 0.3684], ["Ga", 0.8333, 0.1667, 0.3684], ["N", 0.1667, 0.6667, 0.3551], ["N", 0.3333, 1.0, 0.3551], ["N", 0.1667, 0.1667, 0.3551], ["N", 0.3333, 0.5, 0.3551], ["N", 0.5, 0.8333, 0.3551], ["N", 0.5, 0.3333, 0.3551], ["N", 0.6667, 0.6667, 0.3551], ["N", 0.8333, 1.0, 0.3551], ["N", 0.6667, 0.1667, 0.3551], ["N", 0.8333, 0.5, 0.3551], ["N", 0.0, 0.8333, 0.3551], ["N", 1.0, 0.3333, 0.3551], ["H", 0.3333, 1.0, 0.3338], ["H", 0.1667, 0.1667, 0.3338], ["H", 0.3333, 0.5, 0.3338], ["H", 0.5, 0.8333, 0.3338], ["H", 0.6667, 0.6667, 0.3338], ["H", 0.6667, 0.1667, 0.3338], ["H", 0.8333, 0.5, 0.3338], ["H", 0.0, 0.8333, 0.3338], ["H", 1.0, 0.3333, 0.3338], ["Ga", 0.0183, 0.5104, 0.9995], ["Ga", 0.1683, 0.8427, 0.0034], ["Ga", 0.9751, 0.9912, 0.9956], ["Ga", 0.1596, 0.3402, 0.999], ["Ga", 0.3191, 0.6553, 0.9993], ["Ga", 0.3334, 0.1665, 0.0012], ["Ga", 0.4962, 0.4923, 0.0017], ["Ga", 0.6757, 0.8261, 0.001], ["Ga", 0.5031, 0.996, 0.998], ["Ga", 0.6721, 0.3389, 0.9981], ["Ga", 0.8335, 0.6843, 0.9993], ["Ga", 0.844, 0.1642, 0.0002], ["N", 0.1706, 0.6781, 0.0155], ["N", 0.3435, 0.0066, 0.0143], ["N", 0.1613, 0.1664, 0.0093], ["N", 0.3319, 0.4959, 0.0137], ["N", 0.4992, 0.8239, 0.0102], ["N", 0.5017, 0.3296, 0.0138], ["N", 0.6579, 0.6535, 0.0155], ["N", 0.8259, 0.9981, 0.0161], ["N", 0.673, 0.1676, 0.0105], ["N", 0.8435, 0.5114, 0.0097], ["N", 0.0019, 0.8417, 0.0144], ["N", 0.9974, 0.3364, 0.0143], ["Ga", 0.167, 0.668, 0.0552], ["Ga", 0.3354, 0.0012, 0.0545], ["Ga", 0.1645, 0.1657, 0.0525], ["Ga", 0.3333, 0.4995, 0.0543], ["Ga", 0.4999, 0.8318, 0.0528], ["Ga", 0.5006, 0.3329, 0.0543], ["Ga", 0.6657, 0.665, 0.0551], ["Ga", 0.8333, 1.0, 0.0552], ["Ga", 0.6678, 0.1666, 0.0527], ["Ga", 0.8355, 0.5027, 0.0525], ["Ga", 0.9997, 0.8347, 0.0542], ["Ga", 0.9994, 0.3335, 0.0546], ["N", 0.0, 0.5, 0.0675], ["N", 0.1667, 0.8333, 0.0675], ["N", 0.0, 0.0, 0.0675], ["N", 0.1667, 0.3333, 0.0675], ["N", 0.3333, 0.6667, 0.0675], ["N", 0.3333, 0.1667, 0.0675], ["N", 0.5, 0.5, 0.0675], ["N", 0.6667, 0.8333, 0.0675], ["N", 0.5, 0.0, 0.0675], ["N", 0.6667, 0.3333, 0.0675], ["N", 0.8333, 0.6667, 0.0675], ["N", 0.8333, 0.1667, 0.0675], ["Ga", 0.0, 0.5, 0.1083], ["Ga", 0.1667, 0.8333, 0.1083], ["Ga", 0.0, 0.0, 0.1083], ["Ga", 0.1667, 0.3333, 0.1083], ["Ga", 0.3333, 0.6667, 0.1083], ["Ga", 0.3333, 0.1667, 0.1083], ["Ga", 0.5, 0.5, 0.1083], ["Ga", 0.6667, 0.8333, 0.1083], ["Ga", 0.5, 0.0, 0.1083], ["Ga", 0.6667, 0.3333, 0.1083], ["Ga", 0.8333, 0.6667, 0.1083], ["Ga", 0.8333, 0.1667, 0.1083], ["N", 0.1667, 0.6667, 0.1217], ["N", 0.3333, 1.0, 0.1217], ["N", 0.1667, 0.1667, 0.1217], ["N", 0.3333, 0.5, 0.1217], ["N", 0.5, 0.8333, 0.1217], ["N", 0.5, 0.3333, 0.1217], ["N", 0.6667, 0.6667, 0.1217], ["N", 0.8333, 1.0, 0.1217], ["N", 0.6667, 0.1667, 0.1217], ["N", 0.8333, 0.5, 0.1217], ["N", 0.0, 0.8333, 0.1217], ["N", 1.0, 0.3333, 0.1217], ["Ga", 0.1667, 0.6667, 0.1625], ["Ga", 0.3333, 1.0, 0.1625], ["Ga", 0.1667, 0.1667, 0.1625], ["Ga", 0.3333, 0.5, 0.1625], ["Ga", 0.5, 0.8333, 0.1625], ["Ga", 0.5, 0.3333, 0.1625], ["Ga", 0.6667, 0.6667, 0.1625], ["Ga", 0.8333, 1.0, 0.1625], ["Ga", 0.6667, 0.1667, 0.1625], ["Ga", 0.8333, 0.5, 0.1625], ["Ga", 0.0, 0.8333, 0.1625], ["Ga", 1.0, 0.3333, 0.1625], ["N", 0.0, 0.5, 0.1758], ["N", 0.1667, 0.8333, 0.1758], ["N", 0.0, 0.0, 0.1758], ["N", 0.1667, 0.3333, 0.1758], ["N", 0.3333, 0.6667, 0.1758], ["N", 0.3333, 0.1667, 0.1758], ["N", 0.5, 0.5, 0.1758], ["N", 0.6667, 0.8333, 0.1758], ["N", 0.5, 0.0, 0.1758], ["N", 0.6667, 0.3333, 0.1758], ["N", 0.8333, 0.6667, 0.1758], ["N", 0.8333, 0.1667, 0.1758], ["Ga", 0.0, 0.5, 0.2166], ["Ga", 0.1667, 0.8333, 0.2166], ["Ga", 0.0, 0.0, 0.2166], ["Ga", 0.1667, 0.3333, 0.2166], ["Ga", 0.3333, 0.6667, 0.2166], ["Ga", 0.3333, 0.1667, 0.2166], ["Ga", 0.5, 0.5, 0.2166], ["Ga", 0.6667, 0.8333, 0.2166], ["Ga", 0.5, 0.0, 0.2166], ["Ga", 0.6667, 0.3333, 0.2166], ["Ga", 0.8333, 0.6667, 0.2166], ["Ga", 0.8333, 0.1667, 0.2166], ["N", 0.1667, 0.6667, 0.23], ["N", 0.3333, 1.0, 0.23], ["N", 0.1667, 0.1667, 0.23], ["N", 0.3333, 0.5, 0.23], ["N", 0.5, 0.8333, 0.23], ["N", 0.5, 0.3333, 0.23], ["N", 0.6667, 0.6667, 0.23], ["N", 0.8333, 1.0, 0.23], ["N", 0.6667, 0.1667, 0.23], ["N", 0.8333, 0.5, 0.23], ["N", 0.0, 0.8333, 0.23], ["N", 1.0, 0.3333, 0.23], ["H", 0.3333, 1.0, 0.2512], ["H", 0.1667, 0.1667, 0.2512], ["H", 0.3333, 0.5, 0.2512], ["H", 0.5, 0.8333, 0.2512], ["H", 0.6667, 0.6667, 0.2512], ["H", 0.6667, 0.1667, 0.2512], ["H", 0.8333, 0.5, 0.2512], ["H", 0.0, 0.8333, 0.2512], ["H", 1.0, 0.3333, 0.2512], ["O", 0.3016, 0.3252, 0.7374], ["O", 0.8848, 0.3205, 0.8684], ["O", 0.6378, 0.1378, 0.8598], ["Si", 0.2795, 0.9757, 0.7651], ["O", 0.3877, 0.5915, 0.9267], ["Si", 0.496, 0.3028, 0.9424], ["N", 0.0497, 0.0601, 0.841], ["O", 0.2193, 0.8112, 0.7558], ["Sn", 0.1659, 0.7696, 0.8056], ["O", 0.3979, 0.3998, 0.8584], ["Si", 0.861, 0.0327, 0.7868], ["O", 0.1839, 0.8852, 0.9665], ["N", 0.1331, 0.3356, 0.8606], ["O", 0.4811, 0.8755, 0.8476], ["O", 0.9251, 0.5988, 0.858], ["O", 0.3234, 0.6096, 0.8556], ["O", 0.3941, 0.6643, 0.6225], ["Sn", 0.9327, 0.1831, 0.8475], ["N", 0.6972, 0.1994, 0.6686], ["Si", 0.0982, 0.6468, 0.6435], ["Sn", 0.1602, 0.4215, 0.6541], ["Sn", 0.5331, 0.7994, 0.7054], ["Si", 0.946, 0.3974, 0.8968], ["Si", 0.2275, 0.0207, 0.7051], ["O", 0.8771, 0.3379, 0.7417], ["O", 0.6541, 0.6663, 0.9293], ["N", 0.0865, 0.8619, 0.8835], ["O", 0.0879, 0.3327, 0.7218], ["Si", 0.4049, 0.262, 0.7416], ["Si", 0.6295, 0.2677, 0.8454], ["O", 0.4736, 0.2935, 0.6537], ["Sn", 0.9396, 0.9277, 0.8767], ["O", 0.984, 0.6548, 0.6638], ["N", 0.3108, 0.0817, 0.737], ["N", 0.3545, 0.0632, 0.6798], ["Si", 0.9226, 0.516, 0.8286], ["N", 0.8146, 0.8198, 0.9742], ["O", 0.2669, 0.4251, 0.8114], ["O", 0.4756, 0.4529, 0.9627], ["O", 0.8774, 0.0779, 0.8837], ["O", 0.5401, 0.209, 0.9193], ["Si", 0.5183, 0.6526, 0.6377], ["O", 0.0309, 0.5064, 0.6233], ["N", 0.026, 0.3334, 0.9183], ["O", 0.827, 0.4067, 0.9152], ["N", 0.5235, 0.3389, 0.7151], ["O", 0.6261, 0.1216, 0.7284], ["Si", 0.827, 0.161, 0.6583], ["Si", 0.8452, 0.6598, 0.6554], ["O", 0.9432, 0.9865, 0.6235], ["O", 0.1438, 0.1126, 0.7027], ["N", 0.6534, 0.3471, 0.9596], ["O", 0.5136, 0.2048, 0.8209], ["O", 0.2734, 0.3729, 0.684], ["Si", 0.7244, 0.8583, 0.8232], ["O", 0.7896, 0.0779, 0.7617], ["O", 0.3714, 0.0067, 0.8685], ["O", 0.2685, 0.1014, 0.6225], ["Si", 0.1082, 0.0567, 0.8058], ["O", 0.785, 0.8164, 0.8505], ["O", 0.4314, 0.0276, 0.7794], ["Si", 0.1892, 0.2753, 0.7117], ["Si", 0.5078, 0.9913, 0.8701], ["N", 0.0328, 0.1097, 0.7833], ["Si", 0.4957, 0.5358, 0.9318], ["N", 0.1001, 0.5667, 0.8895], ["N", 0.2065, 0.1607, 0.8332], ["O", 0.1898, 0.7612, 0.847], ["O", 0.7279, 0.1461, 0.9342], ["Si", 0.3784, 0.1213, 0.646], ["O", 0.4927, 0.0839, 0.6287], ["N", 0.1692, 0.9495, 0.7928], ["O", 0.9486, 0.1424, 0.9691], ["Si", 0.698, 0.2818, 0.9318], ["Sn", 0.5619, 0.1911, 0.6973], ["Si", 0.0751, 0.712, 0.8711], ["Si", 0.1864, 0.509, 0.8012], ["O", 0.9817, 0.2708, 0.6685], ["N", 0.782, 0.1594, 0.6236], ["O", 0.179, 0.7879, 0.6249], ["O", 0.3611, 0.1604, 0.9595], ["O", 0.5588, 0.7352, 0.822], ["N", 0.4678, 0.9754, 0.9583], ["Sn", 0.5098, 0.4697, 0.6869], ["Si", 0.7613, 0.8235, 0.9409], ["O", 0.3429, 0.7794, 0.7107], ["N", 0.0611, 0.4814, 0.8277], ["N", 0.9013, 0.9291, 0.9208], ["N", 0.3013, 0.6886, 0.8032], ["N", 0.4663, 0.3899, 0.915], ["Sn", 0.9229, 0.126, 0.9259], ["Si", 0.325, 0.9911, 0.9506], ["O", 0.0882, 0.5814, 0.7259], ["O", 0.6863, 0.2368, 0.7788], ["O", 0.9635, 0.6261, 0.803], ["O", 0.291, 0.9643, 0.9187], ["Si", 0.4312, 0.316, 0.8821], ["N", 0.6954, 0.5168, 0.6667], ["Si", 0.6092, 0.4318, 0.6373], ["O", 0.8487, 0.8025, 0.6658], ["Si", 0.415, 0.7279, 0.8315], ["O", 0.5342, 0.9487, 0.9016], ["N", 0.1699, 0.525, 0.9722], ["O", 0.2871, 0.1628, 0.8888], ["Si", 0.1961, 0.7491, 0.7232], ["O", 0.1408, 0.8491, 0.7083], ["O", 0.1889, 0.6048, 0.6647], ["Si", 0.0447, 0.4301, 0.74], ["Si", 0.7462, 0.1909, 0.7523], ["O", 0.4718, 0.2833, 0.7724], ["O", 0.6686, 0.807, 0.6271], ["O", 0.7663, 0.384, 0.8288], ["Si", 0.2559, 0.3327, 0.8397], ["O", 0.1926, 0.3369, 0.6226], ["N", 0.5307, 0.517, 0.6231], ["O", 0.793, 0.0025, 0.6665], ["O", 0.5727, 0.3263, 0.8698], ["Si", 0.254, 0.0015, 0.8887], ["Si", 0.6631, 0.2053, 0.6339], ["Si", 0.5299, 0.1904, 0.7882], ["O", 0.8394, 0.6596, 0.6218], ["N", 0.6803, 0.3524, 0.6197], ["Si", 0.1563, 0.5001, 0.8583], ["O", 0.7807, 0.8582, 0.7913], ["Si", 0.8223, 0.9036, 0.6455], ["Si", 0.5823, 0.9815, 0.9338], ["N", 0.7903, 0.0423, 0.8199], ["Sn", 0.1858, 0.5195, 0.9302], ["O", 0.1153, 0.4614, 0.7709], ["O", 0.6561, 0.894, 0.9449], ["N", 0.5046, 0.6448, 0.6736]]}, "definitions": "The barrier for holes is the channel's valence edge less the insulator's, and that for electrons is the insulator's conduction edge less the channel's. By our own rule, the glass's valence edge passes over one filled level for every 20 anions, which in oxides usually puts it 0.2 to 0.7 eV under the highest, and with nitrogen can put it further. Its conduction edge passes over up to as many empty levels that are spread over fewer than ten atoms.", "run_times": ["r²SCAN and HSE06 on the channel's crystal (4 atoms): 11 s on 16 vCPUs (Intel Xeon).", "melt, quench and vibrations of the glass with PET-MAD, 6 runs (123 atoms): 2,297 to 3,417 s each on 4 vCPUs (AMD EPYC).", "r²SCAN relaxation of the glass in the DFT code, 4 runs (123 atoms): 362 to 623 s each on 16 vCPUs (Intel Xeon).", "levels of the glass in the DFT code, once with HSE06 and twice with dielectric-dependent PBE0, 4 runs (123 atoms): 435 to 542 s each on 16 vCPUs (Intel Xeon).", "r²SCAN relaxation of the glass in the DFT code, with no result, 2 runs: 536 to 1,487 s each on 16 vCPUs (Intel Xeon).", "melt and quench of the insulator on the channel with PET-MAD, 10 runs (299 atoms): 1,091 to 2,646 s each on 16 vCPUs (AMD EPYC, Intel Xeon).", "r²SCAN relaxation of the stack in the DFT code, 10 runs (389 atoms): 500 to 1,036 s each on 16 vCPUs (Intel Xeon)."]}